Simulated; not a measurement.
{"series": "Responses to fields and strains: GaN with 4 Ca on cation sites and 4 X on cation sites, in a cell of 48 formula units, stress-free", "what_changes": "the element X", "about": "These values are gathered from the members' own records, and the series may have further members that aren't given here. A pair of members is compared in the methods that have both. The methods disagree on it if two put it in opposite orders, each by more than any stated margin, and it's otherwise too close to tell if one is within that margin. Signs are counted likewise. A percentage is null where the mean size is within the margin. Agreement between methods doesn't show that they're right.", "quantities": [{"quantity": "the wurtzite phase's static permittivity along c", "methods_and_checks": ["DFT, for one domain at 0 K, from structures that the learned potential PET-MAD proposed. Each functional has its own relaxations. Against measurements, the static permittivity of stress-free cells in r²SCAN+rVV10 had errors of +0 to +1% (2 values) in GaN."], "members": [{"member": "Ti", "r²SCAN+rVV10": 13.01, "r²SCAN": 13.14, "PBEsol": 13.94, "LDA": 13.39, "HSE06": 12.77}, {"member": "Zr", "r²SCAN+rVV10": 12.61, "r²SCAN": 12.73, "PBEsol": 13.44, "LDA": 12.94, "HSE06": 12.33}, {"member": "Hf", "r²SCAN+rVV10": 12.24, "r²SCAN": 12.35, "PBEsol": 13.05, "LDA": 12.56, "HSE06": 11.97}, {"member": "Si", "r²SCAN+rVV10": 11.01, "r²SCAN": 11.1, "PBEsol": 11.7, "LDA": 11.25, "HSE06": 10.72}, {"member": "Ge", "r²SCAN+rVV10": 11.08, "r²SCAN": 11.18, "PBEsol": 11.82, "LDA": 11.34, "HSE06": 10.76}, {"member": "Sn", "r²SCAN+rVV10": 11.8, "r²SCAN": 11.94, "PBEsol": 12.65, "LDA": 12.09, "HSE06": 11.5}], "agreement": {"margin": 0.05, "all methods": {"on_each_member's_sign": {"agree": 6, "disagree": 0}, "on_each_pair's_order": {"agree": 14, "disagree": 0, "too_close_to_tell": 1}}, "r²SCAN against r²SCAN+rVV10": {"on_each_member's_sign": {"agree": 6, "disagree": 0}, "on_each_pair's_order": {"agree": 15, "disagree": 0}, "mean_difference": 0.115, "mean_absolute_difference_as_percent_of_the_mean_size": 1.0, "mean_absolute_difference_in_changes_between_members_as_percent_of_their_mean_size": 2.3}, "PBEsol against r²SCAN+rVV10": {"on_each_member's_sign": {"agree": 6, "disagree": 0}, "on_each_pair's_order": {"agree": 15, "disagree": 0}, "mean_difference": 0.808, "mean_absolute_difference_as_percent_of_the_mean_size": 6.8, "mean_absolute_difference_in_changes_between_members_as_percent_of_their_mean_size": 10.3}, "LDA against r²SCAN+rVV10": {"on_each_member's_sign": {"agree": 6, "disagree": 0}, "on_each_pair's_order": {"agree": 15, "disagree": 0}, "mean_difference": 0.303, "mean_absolute_difference_as_percent_of_the_mean_size": 2.5, "mean_absolute_difference_in_changes_between_members_as_percent_of_their_mean_size": 6.3}, "HSE06 against r²SCAN+rVV10": {"on_each_member's_sign": {"agree": 6, "disagree": 0}, "on_each_pair's_order": {"agree": 14, "disagree": 0, "too_close_to_tell": 1}, "mean_difference": -0.283, "mean_absolute_difference_as_percent_of_the_mean_size": 2.4, "mean_absolute_difference_in_changes_between_members_as_percent_of_their_mean_size": 3.3}}}, {"quantity": "the wurtzite phase's e33, in C/m²", "methods_and_checks": ["DFT, for one domain at 0 K, from structures that the learned potential PET-MAD proposed. Each functional has its own relaxations. This quantity wasn't checked against measurements in GaN."], "members": [{"member": "Ti", "r²SCAN+rVV10": 1.14, "r²SCAN": 1.09, "PBEsol": 1.15, "LDA": 1.19, "HSE06": 1.16}, {"member": "Zr", "r²SCAN+rVV10": 1.14, "r²SCAN": 1.07, "PBEsol": 1.12, "LDA": 1.2, "HSE06": 1.1}, {"member": "Hf", "r²SCAN+rVV10": 1.13, "r²SCAN": 1.06, "PBEsol": 1.1, "LDA": 1.17, "HSE06": 1.09}, {"member": "Si", "r²SCAN+rVV10": 0.8, "r²SCAN": 0.73, "PBEsol": 0.77, "LDA": 0.84, "HSE06": 0.77}, {"member": "Ge", "r²SCAN+rVV10": 0.81, "r²SCAN": 0.75, "PBEsol": 0.78, "LDA": 0.85, "HSE06": 0.78}, {"member": "Sn", "r²SCAN+rVV10": 1.01, "r²SCAN": 0.96, "PBEsol": 0.99, "LDA": 1.05, "HSE06": 1.01}], "agreement": {"margin": 0.015, "all methods": {"on_each_member's_sign": {"agree": 6, "disagree": 0}, "on_each_pair's_order": {"agree": 11, "disagree": 0, "too_close_to_tell": 4}}, "r²SCAN against r²SCAN+rVV10": {"on_each_member's_sign": {"agree": 6, "disagree": 0}, "on_each_pair's_order": {"agree": 11, "disagree": 0, "too_close_to_tell": 4}, "mean_difference": -0.0617, "mean_absolute_difference_as_percent_of_the_mean_size": 6.1, "mean_absolute_difference_in_changes_between_members_as_percent_of_their_mean_size": 6.0}, "PBEsol against r²SCAN+rVV10": {"on_each_member's_sign": {"agree": 6, "disagree": 0}, "on_each_pair's_order": {"agree": 11, "disagree": 0, "too_close_to_tell": 4}, "mean_difference": -0.02, "mean_absolute_difference_as_percent_of_the_mean_size": 2.3, "mean_absolute_difference_in_changes_between_members_as_percent_of_their_mean_size": 8.5}, "LDA against r²SCAN+rVV10": {"on_each_member's_sign": {"agree": 6, "disagree": 0}, "on_each_pair's_order": {"agree": 11, "disagree": 0, "too_close_to_tell": 4}, "mean_difference": 0.045, "mean_absolute_difference_as_percent_of_the_mean_size": 4.5, "mean_absolute_difference_in_changes_between_members_as_percent_of_their_mean_size": 4.6}, "HSE06 against r²SCAN+rVV10": {"on_each_member's_sign": {"agree": 6, "disagree": 0}, "on_each_pair's_order": {"agree": 11, "disagree": 0, "too_close_to_tell": 4}, "mean_difference": -0.02, "mean_absolute_difference_as_percent_of_the_mean_size": 2.7, "mean_absolute_difference_in_changes_between_members_as_percent_of_their_mean_size": 14.9}}}, {"quantity": "the wurtzite phase's d33 with its plane clamped, in pm/V", "methods_and_checks": ["DFT, for one domain at 0 K, from structures that the learned potential PET-MAD proposed. Each functional has its own relaxations. This quantity wasn't checked against measurements in GaN."], "members": [{"member": "Ti", "r²SCAN+rVV10": 3.72, "r²SCAN": 3.6, "PBEsol": 3.99, "LDA": 3.87, "HSE06": 3.79}, {"member": "Zr", "r²SCAN+rVV10": 3.84, "r²SCAN": 3.64, "PBEsol": 4.02, "LDA": 4.03, "HSE06": 3.72}, {"member": "Hf", "r²SCAN+rVV10": 3.76, "r²SCAN": 3.56, "PBEsol": 3.9, "LDA": 3.9, "HSE06": 3.65}, {"member": "Si", "r²SCAN+rVV10": 2.33, "r²SCAN": 2.15, "PBEsol": 2.39, "LDA": 2.44, "HSE06": 2.23}, {"member": "Ge", "r²SCAN+rVV10": 2.42, "r²SCAN": 2.24, "PBEsol": 2.47, "LDA": 2.52, "HSE06": 2.31}, {"member": "Sn", "r²SCAN+rVV10": 3.18, "r²SCAN": 3.06, "PBEsol": 3.29, "LDA": 3.26, "HSE06": 3.2}], "agreement": {"margin": 0.05, "all methods": {"on_each_member's_sign": {"agree": 6, "disagree": 0}, "on_each_pair's_order": {"agree": 13, "disagree": 1, "too_close_to_tell": 1}}, "r²SCAN against r²SCAN+rVV10": {"on_each_member's_sign": {"agree": 6, "disagree": 0}, "on_each_pair's_order": {"agree": 13, "disagree": 0, "too_close_to_tell": 2}, "mean_difference": -0.167, "mean_absolute_difference_as_percent_of_the_mean_size": 5.2, "mean_absolute_difference_in_changes_between_members_as_percent_of_their_mean_size": 5.3}, "PBEsol against r²SCAN+rVV10": {"on_each_member's_sign": {"agree": 6, "disagree": 0}, "on_each_pair's_order": {"agree": 13, "disagree": 0, "too_close_to_tell": 2}, "mean_difference": 0.135, "mean_absolute_difference_as_percent_of_the_mean_size": 4.2, "mean_absolute_difference_in_changes_between_members_as_percent_of_their_mean_size": 12.3}, "LDA against r²SCAN+rVV10": {"on_each_member's_sign": {"agree": 6, "disagree": 0}, "on_each_pair's_order": {"agree": 14, "disagree": 0, "too_close_to_tell": 1}, "mean_difference": 0.128, "mean_absolute_difference_as_percent_of_the_mean_size": 4.0, "mean_absolute_difference_in_changes_between_members_as_percent_of_their_mean_size": 6.0}, "HSE06 against r²SCAN+rVV10": {"on_each_member's_sign": {"agree": 6, "disagree": 0}, "on_each_pair's_order": {"agree": 13, "disagree": 1, "too_close_to_tell": 1}, "mean_difference": -0.0583, "mean_absolute_difference_as_percent_of_the_mean_size": 2.8, "mean_absolute_difference_in_changes_between_members_as_percent_of_their_mean_size": 11.1}}}, {"quantity": "the wurtzite phase's thickness coupling kt², in %", "methods_and_checks": ["DFT, for one domain at 0 K, from structures that the learned potential PET-MAD proposed. Each functional has its own relaxations. This quantity wasn't checked against measurements in GaN."], "members": [{"member": "Ti", "r²SCAN+rVV10": 3.6, "r²SCAN": 3.3, "PBEsol": 3.6, "LDA": 3.8, "HSE06": 3.7}, {"member": "Zr", "r²SCAN+rVV10": 3.8, "r²SCAN": 3.3, "PBEsol": 3.7, "LDA": 4.1, "HSE06": 3.6}, {"member": "Hf", "r²SCAN+rVV10": 3.8, "r²SCAN": 3.3, "PBEsol": 3.6, "LDA": 4.0, "HSE06": 3.6}, {"member": "Si", "r²SCAN+rVV10": 1.9, "r²SCAN": 1.6, "PBEsol": 1.8, "LDA": 2.0, "HSE06": 1.8}, {"member": "Ge", "r²SCAN+rVV10": 2.0, "r²SCAN": 1.7, "PBEsol": 1.8, "LDA": 2.1, "HSE06": 1.9}, {"member": "Sn", "r²SCAN+rVV10": 3.0, "r²SCAN": 2.7, "PBEsol": 2.8, "LDA": 3.1, "HSE06": 3.1}], "agreement": {"margin": 0.15, "all methods": {"on_each_member's_sign": {"agree": 6, "disagree": 0}, "on_each_pair's_order": {"agree": 11, "disagree": 0, "too_close_to_tell": 4}}, "r²SCAN against r²SCAN+rVV10": {"on_each_member's_sign": {"agree": 6, "disagree": 0}, "on_each_pair's_order": {"agree": 11, "disagree": 0, "too_close_to_tell": 4}, "mean_difference": -0.367, "mean_absolute_difference_as_percent_of_the_mean_size": 12.2, "mean_absolute_difference_in_changes_between_members_as_percent_of_their_mean_size": 10.3}, "PBEsol against r²SCAN+rVV10": {"on_each_member's_sign": {"agree": 6, "disagree": 0}, "on_each_pair's_order": {"agree": 11, "disagree": 0, "too_close_to_tell": 4}, "mean_difference": -0.133, "mean_absolute_difference_as_percent_of_the_mean_size": 4.4, "mean_absolute_difference_in_changes_between_members_as_percent_of_their_mean_size": 9.0}, "LDA against r²SCAN+rVV10": {"on_each_member's_sign": {"agree": 6, "disagree": 0}, "on_each_pair's_order": {"agree": 13, "disagree": 0, "too_close_to_tell": 2}, "mean_difference": 0.167, "mean_absolute_difference_as_percent_of_the_mean_size": 5.5, "mean_absolute_difference_in_changes_between_members_as_percent_of_their_mean_size": 9.0}, "HSE06 against r²SCAN+rVV10": {"on_each_member's_sign": {"agree": 6, "disagree": 0}, "on_each_pair's_order": {"agree": 11, "disagree": 0, "too_close_to_tell": 4}, "mean_difference": -0.0667, "mean_absolute_difference_as_percent_of_the_mean_size": 4.4, "mean_absolute_difference_in_changes_between_members_as_percent_of_their_mean_size": 15.5}}}, {"quantity": "the wurtzite phase's C33, in GPa", "methods_and_checks": ["DFT, for one domain at 0 K, from structures that the learned potential PET-MAD proposed. Each functional has its own relaxations. Against measurements, the stiffness of stress-free cells in r²SCAN+rVV10 had errors of −2 to +5% (5 values) in GaN."], "members": [{"member": "Ti", "r²SCAN+rVV10": 307.0, "r²SCAN": 303.0, "PBEsol": 288.0, "LDA": 309.0, "HSE06": 305.0}, {"member": "Zr", "r²SCAN+rVV10": 296.0, "r²SCAN": 294.0, "PBEsol": 280.0, "LDA": 297.0, "HSE06": 297.0}, {"member": "Hf", "r²SCAN+rVV10": 299.0, "r²SCAN": 297.0, "PBEsol": 283.0, "LDA": 301.0, "HSE06": 299.0}, {"member": "Si", "r²SCAN+rVV10": 343.0, "r²SCAN": 339.0, "PBEsol": 324.0, "LDA": 346.0, "HSE06": 343.0}, {"member": "Ge", "r²SCAN+rVV10": 336.0, "r²SCAN": 332.0, "PBEsol": 317.0, "LDA": 339.0, "HSE06": 336.0}, {"member": "Sn", "r²SCAN+rVV10": 318.0, "r²SCAN": 314.0, "PBEsol": 300.0, "LDA": 321.0, "HSE06": 317.0}], "agreement": {"margin": 1.5, "all methods": {"on_each_member's_sign": {"agree": 6, "disagree": 0}, "on_each_pair's_order": {"agree": 15, "disagree": 0}}, "r²SCAN against r²SCAN+rVV10": {"on_each_member's_sign": {"agree": 6, "disagree": 0}, "on_each_pair's_order": {"agree": 15, "disagree": 0}, "mean_difference": -3.33, "mean_absolute_difference_as_percent_of_the_mean_size": 1.1, "mean_absolute_difference_in_changes_between_members_as_percent_of_their_mean_size": 4.5}, "PBEsol against r²SCAN+rVV10": {"on_each_member's_sign": {"agree": 6, "disagree": 0}, "on_each_pair's_order": {"agree": 15, "disagree": 0}, "mean_difference": -17.8, "mean_absolute_difference_as_percent_of_the_mean_size": 5.6, "mean_absolute_difference_in_changes_between_members_as_percent_of_their_mean_size": 7.0}, "LDA against r²SCAN+rVV10": {"on_each_member's_sign": {"agree": 6, "disagree": 0}, "on_each_pair's_order": {"agree": 15, "disagree": 0}, "mean_difference": 2.33, "mean_absolute_difference_as_percent_of_the_mean_size": 0.7, "mean_absolute_difference_in_changes_between_members_as_percent_of_their_mean_size": 3.9}, "HSE06 against r²SCAN+rVV10": {"on_each_member's_sign": {"agree": 6, "disagree": 0}, "on_each_pair's_order": {"agree": 15, "disagree": 0}, "mean_difference": -0.333, "mean_absolute_difference_as_percent_of_the_mean_size": 0.2, "mean_absolute_difference_in_changes_between_members_as_percent_of_their_mean_size": 5.0}}}]}